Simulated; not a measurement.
{"formula": "Na2ZnSe2", "space_group": "Ibam", "property": "relaxed structure and formation energy", "method": {"name": "r²SCAN", "program": "dft", "known_error": "On compounds other than oxides and halides in our tests, it missed measured formation enthalpies by 0.06 eV per atom and volumes by 1.6% on average. Its competing phases and elements may have used any of our builds. Put on one zero, their energies agreed within 0.13 meV per atom in nine of ten, but about one magnetic run in fifty ended in another state."}, "notes": ["A learned potential took the relaxation's first steps, and DFT finished it. No distortion of lower symmetry was looked for, except any that an order of spins or orbitals brings, so the crystal may be unstable against one.", "The hull is built from a list of measured and predicted phases of these elements, in the same method. Most of those were relaxed by a learned potential and then loosely by DFT, which in a few left the potential's cell as it was.", "The formation energy is relative to bcc Na, hcp Zn and trigonal Se.", "The relaxed crystal is itself among the listed phases, one from the Materials Project.", "The gap in r²SCAN is typically 20 to 30% too narrow, by our tests."], "structure": {"cell": {"a": 6.598, "b": 11.713, "c": 6.106}, "sites": [["Na", "8j", 0.1603, 0.3608, 0], ["Zn", "4a", 0, 0, 0.25], ["Se", "8j", 0.2149, 0.1146, 0]], "relaxed_in": "r²SCAN", "before_relaxation": {"source": "a calculated one from the Materials Project", "space_group": "Ibam", "cell": {"a": 6.605, "b": 11.715, "c": 6.084}, "sites": [["Na", "8j", 0.1594, 0.3613, 0], ["Zn", "4a", 0, 0, 0.25], ["Se", "8j", 0.2152, 0.1147, 0]]}}, "values": {"formation_energy_eV_per_atom": -1.114, "energy_above_hull_meV_per_atom": 6, "cohesive_energy_eV_per_atom": 2.85, "band_gap_eV": 2.54, "gap_is_direct": true, "least_direct_gap_eV": 2.54, "density_g_per_cm3": 3.79, "volume_Å3_per_atom": 23.59, "magnetic_order": "none", "dimensions_of_bonding": 3, "is_polar": false, "nearest_neighbours_Å": {"Zn–Se": 2.48, "Na–Se": 2.91}, "neighbours": {"Na": "5 Se at 2.91 to 3.18 Å and 2 Zn at 3.16 Å [1 more Se at 3.67 Å]", "Zn": "4 Se at 2.48 Å, 2 Zn at 3.05 Å and 4 Na at 3.16 Å [ZnSe₄ tetrahedron, angles 104 to 114°]", "Se": "2 Zn at 2.48 Å (76° apart) and 5 Na at 2.91 to 3.18 Å"}, "shortest_distances_of_other_pairs_Å": {"Na–Na": 3.71}, "lowest_mixture_of_other_formulas": [{"formula": "Na4Zn3Se5", "space_group": "Pnma", "share_of_atoms": 0.686, "formation_energy_eV_per_atom": -1.078, "structure_is_from": "the Materials Project"}, {"formula": "Na6ZnSe4", "space_group": "P6_3mc", "share_of_atoms": 0.314, "formation_energy_eV_per_atom": -1.211, "structure_is_from": "the Materials Project"}], "energy_above_that_mixture_meV_per_atom": 6}, "measured": ["Measured: band gap 2.9 eV (powder, diffuse reflectance)."], "notes_on_the_results": {"notes": ["Through its 5 Se, Na shares edges with 7 Na and 2 Zn, and corners with 6 Na (Na–Se–Na 92 to 172°) and 6 Zn. Through its 4 Se, Zn shares edges with 4 Na and 2 Zn, and corners with 12 Na.", "Another structure of this formula, one from the Materials Project in space group P2_1/c, lies 1 meV per atom above the crystal, which counts as a tie, and its volume is about 2% larger.", "No moments survive from a start with parallel spins.", "The band gap is direct, at Γ."]}, "run_times": {"relaxation_and_ground_state": ["The learned potential PET-MAD, first guess at the structure, which DFT may not use (10 atoms): 16 s on 4 vCPUs (AMD EPYC).", "r²SCAN single point, 2 runs (10 atoms): 7 s (48 k-points, spin-polarised) and 14 s (180 k-points) on 4 vCPUs.", "r²SCAN relaxation (10 atoms, 48 k-points, 5 steps): 12 s on 4 vCPUs (Intel Xeon Platinum 8488C).", "r²SCAN single point with band energies, 2 runs (10 atoms, 48 k-points): 3 s (bands at 4 k-points) and 10 s (bands at 65 k-points) on 4 vCPUs (AMD EPYC 9R45).", "Together these used 4.1 vCPU-minutes."]}}